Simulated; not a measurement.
{"formula": "MoTe2", "space_group": "P2_1/m", "property": "phonon spectrum", "method": {"name": "harmonic phonons by finite displacements in r²SCAN+rVV10", "program": "The DFT code for the forces and phonopy 4.13 for the interpolation, with our own scripts for the force constants and sums", "known_error": "In our tests on crystals that r²SCAN makes metals without moments, the entropy at 298 K was typically 2% from the measured one and at worst 13% too low (13 crystals), the highest optical frequency at Γ, without any longitudinal shift, typically 4% and at worst 14% (14), and the zone's boundary wasn't tested."}, "notes": ["The force constants are from frozen waves at 10 distinct wavevectors, on a superlattice that is at least 13 Å across.", "The k-mesh stands for a supercell 45 Å across, and not the 48 or more that we aim at in a metal, to keep within our limits on one calculation's memory and time. The softest waves were calculated again with more k-points.", "The electrons are smeared by 0.15 eV, which weakens any anomaly that comes from the Fermi surface.", "The sums over the modes are given whether or not the crystal survives to each temperature, and leave out anharmonicity, thermal expansion and the electrons' part.", "The k-points can move a metal's low modes far: in our tests a denser mesh raised one by half in one metal, and made a large imaginary one real in another.", "An instability that the Fermi surface causes between the calculated wavevectors could be missed, as could a weak one to a uniform strain.", "The Debye temperature is that of a Debye spectrum with the same mean frequency, and can lie far from the usual one, which rests on the sound waves.", "Wavevectors q are in the reciprocal axes of the conventional cell.", "The values leave out spin–orbit coupling."], "caution": "Some of these results are doubtful; see the notes after them.", "structure": {"cell": {"a": 6.321, "b": 3.493, "c": 14.178, "beta": 92.65}, "sites": [["Mo", "2e", 0.1791, 0.25, 0.4929], ["Mo", "2e", 0.6807, 0.25, 0.0074], ["Te", "2e", 0.0838, 0.25, 0.1022], ["Te", "2e", 0.4078, 0.25, 0.8549], ["Te", "2e", 0.5614, 0.25, 0.3976], ["Te", "2e", 0.9356, 0.25, 0.645]], "relaxed_in": "r²SCAN+rVV10", "starting_structure": "a calculated one from the Materials Project"}, "values": {"has_imaginary_modes": null, "highest_frequency_cm-1": 282, "optical_frequencies_at_gamma_cm-1": [7, 26, 31, 78, 87, 94, 96, 108, 108, 113, 113, 115, 118, 121, 129, 129, 131, 134, 140, 161, 165, 186, 187, 193, 195, 201, 202, 258, 260, 267, 269, 279, 280], "frequencies_at_zone_boundary_cm-1": {"q = (0, 0, 1/2)": [5, 5, 18, 18, 21, 21, 82, 83, 95, 96, 108, 108, 113, 114, 114, 114, 126, 126, 130, 131, 137, 138, 163, 163, 186, 187, 196, 197, 202, 202, 259, 261, 269, 269, 280, 280], "q = (1/2, 0, 0)": [42, 44, 51, 52, 61, 62, 69, 69, 94, 95, 106, 106, 108, 108, 111, 112, 113, 114, 124, 125, 147, 147, 165, 166, 176, 179, 186, 187, 203, 203, 252, 252, 278, 278, 281, 281], "q = (1/2, 0, 1/2)": [43, 45, 46, 53, 62, 63, 68, 68, 95, 95, 105, 106, 108, 110, 110, 111, 113, 115, 124, 125, 146, 147, 165, 166, 176, 179, 186, 187, 202, 203, 252, 252, 278, 279, 280, 281], "q = (0, 1/2, 0)": [77, 77, 83, 83, 96, 96, 100, 100, 106, 106, 111, 111, 118, 118, 118, 118, 145, 145, 145, 145, 156, 156, 158, 158, 202, 202, 204, 204, 219, 219, 220, 220, 267, 267, 267, 267], "q = (0, 1/2, 1/2)": [80, 80, 80, 80, 95, 95, 101, 101, 109, 109, 110, 110, 118, 118, 119, 119, 144, 144, 146, 146, 155, 155, 159, 159, 202, 202, 204, 204, 219, 219, 220, 220, 267, 267, 267, 267], "q = (1/2, 1/2, 0)": [82, 82, 84, 84, 92, 92, 93, 93, 117, 117, 118, 118, 131, 131, 132, 132, 139, 139, 140, 140, 156, 156, 156, 156, 198, 198, 199, 199, 224, 224, 225, 225, 268, 268, 268, 268], "q = (1/2, 1/2, 1/2)": [82, 82, 84, 84, 92, 92, 93, 93, 117, 117, 118, 118, 131, 131, 133, 133, 138, 138, 139, 139, 156, 156, 156, 156, 198, 198, 199, 199, 224, 224, 225, 225, 268, 268, 268, 268]}, "dispersion_cm-1": {"(ζ, 0, 0)": {"ζ = 0": [0, 0, 0, 7, 26, 31, 78, 87, 94, 96, 108, 108, 113, 113, 115, 118, 121, 129, 129, 131, 134, 140, 161, 165, 186, 187, 193, 195, 201, 202, 258, 260, 267, 269, 279, 280], "ζ = 1/4*": [12, 28, 32, 41, 57, 58, 71, 79, 86, 89, 107, 109, 111, 112, 114, 114, 117, 122, 128, 132, 140, 143, 163, 166, 181, 182, 190, 191, 201, 202, 255, 257, 272, 274, 281, 281], "ζ = 1/2": [42, 44, 51, 52, 61, 62, 69, 69, 94, 95, 106, 106, 108, 108, 111, 112, 113, 114, 124, 125, 147, 147, 165, 166, 176, 179, 186, 187, 203, 203, 252, 252, 278, 278, 281, 281]}, "(0, ζ, 0)": {"ζ = 0": [0, 0, 0, 7, 26, 31, 78, 87, 94, 96, 108, 108, 113, 113, 115, 118, 121, 129, 129, 131, 134, 140, 161, 165, 186, 187, 193, 195, 201, 202, 258, 260, 267, 269, 279, 280], "ζ = 1/4*": [39, 46, 60, 64, 68, 72, 84, 87, 108, 114, 115, 118, 121, 121, 121, 121, 128, 131, 135, 138, 143, 145, 149, 151, 200, 201, 202, 203, 211, 212, 241, 243, 268, 269, 270, 271], "ζ = 1/2": [77, 77, 83, 83, 96, 96, 100, 100, 106, 106, 111, 111, 118, 118, 118, 118, 145, 145, 145, 145, 156, 156, 158, 158, 202, 202, 204, 204, 219, 219, 220, 220, 267, 267, 267, 267]}, "(0, 0, ζ)": {"ζ = 0": [0, 0, 0, 7, 26, 31, 78, 87, 94, 96, 108, 108, 113, 113, 115, 118, 121, 129, 129, 131, 134, 140, 161, 165, 186, 187, 193, 195, 201, 202, 258, 260, 267, 269, 279, 280], "ζ = 1/4*": [3, 7, 10, 11, 24, 28, 80, 86, 94, 96, 107, 108, 113, 113, 115, 115, 123, 128, 130, 131, 135, 139, 161, 164, 186, 187, 195, 196, 202, 202, 259, 261, 268, 269, 279, 280], "ζ = 1/2": [5, 5, 18, 18, 21, 21, 82, 83, 95, 96, 108, 108, 113, 114, 114, 114, 126, 126, 130, 131, 137, 138, 163, 163, 186, 187, 196, 197, 202, 202, 259, 261, 269, 269, 280, 280]}}, "density_of_states": {"bin_width_cm-1": 20, "percent_of_modes": [1, 2, 4, 7, 10, 16, 13, 12, 1, 6, 9, 4, 3, 11, 1]}, "mean_frequency_cm-1": 149, "mean_frequency_by_element_cm-1": {"Mo": 197, "Te": 125}, "debye_temperature_of_the_mean_frequency_K": 287, "widest_gap_cm-1": 10, "branch_groups": [{"branches": 24, "range_cm-1": [0, 166], "kinetic_energy_percent": {"Te": 87, "Mo": 13}}, {"branches": 12, "range_cm-1": [176, 282], "kinetic_energy_percent": {"Mo": 75, "Te": 25}}], "zero_point_energy_meV_per_atom": 27.8, "vibrational_free_energy_meV_per_atom": {"50 K": 27, "100 K": 22, "200 K": 1, "298 K": -32, "600 K": -177, "1000 K": -428}, "vibrational_entropy_J_per_K_mol_atoms": {"50 K": 4.6, "100 K": 13.5, "200 K": 27.5, "298 K": 36.7, "600 K": 53.7, "1000 K": 66.3}, "isochoric_heat_capacity_J_per_K_mol_atoms": {"50 K": 8.6, "100 K": 17.1, "200 K": 22.4, "298 K": 23.7, "600 K": 24.6, "1000 K": 24.8}, "isochoric_specific_heat_at_298_K_J_per_g_K": 0.203, "mean_on_site_force_constant_N_per_m": {"Mo": 249, "Te": 137}, "rms_displacement_along_one_axis_at_298_K_Å": null, "rms_displacement_along_one_axis_at_0_K_Å": null, "rms_displacement_by_axis_at_298_K_Å": null}, "measured": ["Measured on MoTe2 (1T' monoclinic, P21/m): highest zone-centre phonon 270 cm⁻¹ (monolayer, film, 300 K, Raman spectroscopy).", "Measured on MoTe2 (1T' monolayer, P21/m): highest zone-centre phonon 271 cm⁻¹ (monolayer, Raman spectroscopy).", "Measured on MoTe2 (P63/mmc): standard entropy 115.27 J/(mol K)."], "ground_state": {"method": "r²SCAN+rVV10", "program": "dft", "energy_above_hull_meV_per_atom": 15, "magnetic_order": "none"}, "notes_on_the_results": {"notes": ["No mode is imaginary at the wavevectors that were calculated. Between them the interpolation dips to 3i cm⁻¹ in a few modes, which is probably its own error.", "The mode of 5 cm⁻¹ at q = (0, 0, 1/2) is within the calculation's noise of zero, and so might be imaginary.", "The zone's boundary is listed only where a wave doubles the cell. The softest mode there has 72% of its kinetic energy on Te and 28% on Mo, and moves the atoms mostly along a.", "The displacements are unsettled and may be far off, and the sums at 50 to 200 K are less sure than the rest, since they rest on the longest waves, which the interpolation makes too soft.", "It's calculated as a metal, without LO–TO splitting, so if the real crystal has a gap, the top of each band of modes may be too low.", "The dispersion's lines are in the reciprocal axes of the conventional cell, and run from Γ up to the wave that doubles the primitive cell. A point with * is interpolated, which is least sure for the lowest branches, and can make a real mode imaginary. Here the interpolation may well make the lowest modes too soft.", "The remaining notes are on the crystal's structure and ground state.", "The crystal lies 15 meV per atom above another structure of this formula, a measured one (COD 9009147) in space group P6_3/mmc."]}, "run_times": {"this_property": ["r²SCAN+rVV10 single point, 146 runs: from 20 s (12 atoms, 240 k-points) to 7.2 min (48 atoms, 60 k-points) on 16 vCPUs, summing to 4.1 h.", "phonopy, phonon spectrum and thermal properties from given force constants (12 atoms): 2 s on 4 vCPUs (Intel Xeon).", "phonopy, phonon density of states from given force constants (12 atoms): 2 s on 4 vCPUs (Intel Xeon).", "phonopy, phonon dispersion from given force constants (12 atoms): 1 s on 4 vCPUs (Intel Xeon).", "Together these used 66 vCPU-hours."]}}